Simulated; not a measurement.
{"formula": "Ba4Sb6O19", "space_group": "I23", "property": "point defect", "of": {"defect": "O vacancy", "site": ["O", "2a", 0, 0, 0]}, "method": {"name": "HSE06 supercell at one k-point, with the atoms held where r²SCAN left them after a search in PBEsol, and corrected for its size", "program": "VASP 6.6.1, with our DFT code for the band gap and the permittivities, and pydefect 0.10.1 for the correction", "known_error": "Seven anion vacancies' levels were 0.5 eV from measured ones on average."}, "notes": ["The remaining notes are on the crystal's structure and ground state.", "The gap in r²SCAN is typically 20 to 30% too narrow, by our tests."], "caution": "Some of these results are doubtful; see the notes after them.", "values": {"host_band_gap_eV": 2.78, "stable_charges": [2, 1, 0], "further_charges_may_be_stable": true, "transition_levels": [{"charges": "+2/+1", "above_valence_band_eV": 2.57, "below_conduction_band_eV": 0.21, "kind": "shallow donor"}, {"charges": "+1/0", "above_valence_band_eV": 2.73, "below_conduction_band_eV": 0.05, "kind": "shallow donor"}]}, "structure": {"cell": {"a": 9.558}, "sites": [["Ba", "8c", 0.1518, 0.1518, 0.1518], ["Sb", "12e", 0.1596, 0.5, 0], ["O", "2a", 0, 0, 0], ["O", "12d", 0.363, 0, 0], ["O", "24f", 0.0179, 0.2907, 0.6575]], "relaxed_in": "r²SCAN", "starting_structure": "a calculated one from the Alexandria database"}, "ground_state": {"method": "r²SCAN", "program": "our DFT code", "energy_above_hull_meV_per_atom": 0, "magnetic_order": "none"}, "notes_on_the_results": {"notes": ["Charges from +2 to 0 were calculated, in a supercell of 58 atoms whose images lie 9.6 Å apart. There, at one k-point, VASP relaxed seven defect structures with PBEsol, and then, with r²SCAN, the best at each charge that the defect held. A relaxation stops, often at its first step in the second functional, once it is predicted to gain under 4 meV more in the first or 8 meV in the second, and that gain is counted. One that runs out of steps may have up to 50 meV left. The size correction (after Kumagai and Oba) uses a static permittivity of 10.2. Of three sites it is on the one that is lowest at a charge of +2, by 2.48 and 2.86 eV in PBEsol. Its other charges were started only there, and on another site its levels may differ.", "VASP then ran HSE06 on two of the defect's structures and on the perfect cell, with the atoms held. Those are the states that were stable in r²SCAN or might become so, and the hybrid hasn't tested any other charge. The valence-band top is the perfect cell's highest level, moved by r²SCAN's step from its k-point to the true top, and the gap of 2.8 eV is HSE06's by our DFT code. These values leave out spin–orbit coupling, which narrows the ground state's gap by 0.02 eV.", "As the Fermi level rises through the gap, the defect's charge goes from +2 to +1, then 0. (+2/+1) is shallow: no deeper state of its electron was found, and a hydrogen-like model with a calculated band mass of 0.39 free-electron masses binds it by roughly 0.21 eV. (+1/0) is shallow: no deeper state of its electron was found, and a hydrogen-like model with a calculated band mass of 0.39 free-electron masses binds it by roughly 0.052 eV. No negative state was found to be stable in the gap.", "Counting from the valence-band top, the study from r²SCAN's energies, in the same gap, has (+2/+1) at 2.57 eV; (+1/0) not settled. Not all of that study's levels are settled.", "At a charge of +2, its 4 nearest Ba (at first 2.51 Å away) move about 0.4 Å outwards.", "No run was made at a negative charge, since the search stops where PBEsol shows no level of the defect's own for more electrons, so such a state isn't ruled out.", "A shallow level's depth isn't the hybrid's own, since the model takes its mass and permittivity from the study in r²SCAN. HSE06 often makes so wide a gap too narrow, by a few tenths of an eV or, in the widest, by over 2 eV, so levels may lie further from one edge or both than is given, and one just inside the true gap may be missed."]}, "run_times": {"this_property": ["Our DFT code, HSE06 single point (29 atoms, 3×3×3 k-mesh): 60 s on 16 vCPUs (Intel Xeon).", "Our DFT code, r²SCAN single point with band energies (29 atoms, 4×4×4 k-mesh, bands at 4 k-points): 27 s on 4 vCPUs (Intel Xeon).", "Our DFT code, r²SCAN DFPT Γ-point phonons, permittivity and Born charges with their ground state (29 atoms, 32 k-points, 32-point k-mesh for the field's response in a reduced basis): 14 min on 16 vCPUs (Intel Xeon).", "pydefect, finite-size charge corrections, 12 runs: 2 to 6 s each on 4 vCPUs (AMD EPYC), summing to 43 s.", "Its runs, timed or not, include those on the perfect crystal, and the semilocal search for the defect's structures."]}}